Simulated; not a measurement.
{"formula": "YZrGa", "space_group": "I4/mmm", "property": "orbital make-up of the electronic states", "method": {"name": "r²SCAN, with Löwdin's projections of the states", "program": "our DFT code", "known_error": "In our tests on 61 crystals, our DFT code and VASP agreed within 0.05 eV on a centre and 1 point on a share nine times in ten, but another choice of orbitals often changes a share by 10 to 60% of itself, and typically moves a centre by 0.1 eV, or by 0.3 for an early metal's d and 0.7 for a metal's p."}, "notes": ["Our DFT code projects the states on free atoms' orbitals, made orthogonal by Löwdin's method, and our own script averages over energy, so counts and shares are approximate.", "A shell's centre is the mean energy of the middle 80% of its filled states, over all its element's atoms, and its marks are the means around their 10% and 90% points. Its count includes its share of the bonds, so a formally empty shell has one too.", "Energies are from the Fermi level, and states are counted down to −17 eV. A shell may have gaps between its marks, so its centre is a mean and needn't be a level. Weight in a distant band can pull a mark far out, and the centre too.", "Densities of states are of both spins, and are converged to about 5%, except beside narrow peaks and in dips. Those at the Fermi level are averaged over about 0.1 eV, so beside a steep edge they take in its tail.", "The rest of the states lies in shells that aren't named, such as most elements' outer s, or in no orbital, as between the atoms. Most metals' empty p shells aren't projected on, so their neighbours' counts and shares take in part of that weight.", "The d shell of Y is wide enough to take in part of the neighbours' states, so its weight in the filled states and at the Fermi level can be too high."], "caution": "The crystal's structure or ground state is in some doubt; see the notes after the results.", "values": {"filled_shells": {"Y 4d": {"electrons_per_atom": 1.9, "centre_eV": -1.5, "lower_mark_eV": -5.0, "upper_mark_eV": -0.3}, "Zr 4d": {"electrons_per_atom": 3.1, "centre_eV": -1.39, "lower_mark_eV": -3.9, "upper_mark_eV": -0.3}, "Ga 4s": {"electrons_per_atom": 1.2, "centre_eV": -6.31, "lower_mark_eV": -7.1, "upper_mark_eV": -4.4}, "Ga 4p": {"electrons_per_atom": 2.6, "centre_eV": -1.64, "lower_mark_eV": -3.2, "upper_mark_eV": -0.6}}, "states_at_the_fermi_level_per_eV_per_atom": 0.81, "mean_states_per_eV_per_atom_in_ranges_from_the_fermi_level": {"−1.5 to 0 eV": 1.09, "−0.3 to 0 eV": 0.66, "0 to 0.3 eV": 1.15, "0 to 1.5 eV": 0.77}, "shares_at_the_fermi_level_percent": {"Zr 4d": 49, "Y 4d": 34, "Ga 4p": 10, "Ga 4s": 1, "the rest": 6}, "states_at_the_fermi_level_per_eV_per_atom_of_its_element": {"Y 4d": 0.82, "Zr 4d": 1.18, "Ga 4s": 0.022, "Ga 4p": 0.25}}, "structure": {"cell": {"a": 4.231, "c": 15.926}, "sites": [["Y", "4e", 0, 0, 0.1773], ["Zr", "4c", 0, 0.5, 0], ["Ga", "4e", 0, 0, 0.3721]], "relaxed_in": "r²SCAN", "starting_structure": "a calculated one from the Alexandria database"}, "ground_state": {"method": "r²SCAN", "program": "our DFT code", "energy_above_hull_meV_per_atom": 17, "magnetic_order": "ferrimagnetic", "kind_of_order_is_decided_in_this_method": false}, "notes_on_the_results": {"notes": ["Within 1.5 eV of the Fermi level the density of states, per eV and atom and averaged over about 0.1 eV, is highest (1.64) at −1.10 eV. It stays above half of that from −1.43 to −0.48 eV. Within 1.5 eV of the Fermi level it is lowest (0.31) at the upper end of that range.", "The remaining notes are on the crystal's structure and ground state.", "The magnetic order is undecided, since the lowest states are too close to rank with confidence. DFT often gives a metal weak moments that the real one lacks, so this one's may not be real."]}, "run_times": {"this_property": ["Our DFT code, r²SCAN single point with density of states, 2 runs (6 atoms, 16×16×16 k-mesh for the density of states, spin-polarised): 35 s (9×9×9 k-mesh) and 76 s (13×13×13 k-mesh) on 16 vCPUs (AMD EPYC)."]}}